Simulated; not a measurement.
{"formula": "SbO2F", "space_group": "Cc", "property": "point defect", "of": {"defect": "N on O's site", "site": ["O", "4a", 0.2403, 0.3804, 0.2622]}, "method": {"name": "HSE06 supercell at one k-point, with the atoms held where r²SCAN left them after a search in PBEsol, and corrected for its size", "program": "VASP 6.6.1, with our DFT code for the band gap and the permittivities, and pydefect 0.10.1 for the correction"}, "notes": ["VASP then ran HSE06 on six of the defect's structures and on the perfect cell, with the atoms held. Those are the states that were stable in r²SCAN or might become so, and the hybrid hasn't tested any other charge. The valence-band top is the perfect cell's highest level, moved by r²SCAN's step from its k-point to the true top, and the gap of 3.2 eV is HSE06's by our DFT code. These values leave out spin–orbit coupling, which hardly changes the ground state's gap.", "The remaining notes are on the crystal's structure and ground state.", "The gap in r²SCAN is typically 20 to 30% too narrow, by our tests."], "caution": "Some of these results are doubtful; see the notes after them.", "structure": {"cell": {"a": 8.618, "b": 5.17, "c": 5.468, "beta": 124.58}, "sites": [["Sb", "4a", 0, 0.2185, 0], ["O", "4a", 0.0665, 0.0781, 0.7489], ["O", "4a", 0.2403, 0.3804, 0.2622], ["F", "4a", 0.4315, 0.0559, 0.7495]], "relaxed_in": "r²SCAN", "starting_structure": "a calculated one from the Materials Project"}, "values": {"host_band_gap_eV": 3.23, "stable_charges": null, "transition_levels": [{"charges": "+3/+2", "above_valence_band_eV": 1.04, "below_conduction_band_eV": 2.19}, {"charges": "+2/0", "above_valence_band_eV": null, "below_conduction_band_eV": null}, {"charges": "0/-1", "above_valence_band_eV": 2.98, "below_conduction_band_eV": 0.26}]}, "ground_state": {"method": "r²SCAN", "program": "our DFT code", "energy_above_hull_meV_per_atom": 24, "magnetic_order": "none"}, "notes_on_the_results": {"notes": ["Charges from +3 to −1 were calculated, in a supercell of 64 atoms whose images lie 10.1 Å apart. There, at one mean-value k-point, away from Γ, VASP relaxed 16 defect structures with PBEsol, and then, with r²SCAN, the best at each charge that the defect held. A relaxation stops, often at its first step in the second functional, once it is predicted to gain under 4 meV more in the first or 8 meV in the second, and that gain is counted. One that runs out of steps may have up to 50 meV left. The size correction (after Kumagai and Oba) uses a static permittivity of 8.8 to 14.1 by axis. Of two sites it is on the one that is lowest at a charge of −1, by 0.31 eV in PBEsol. Its other charges were started only there, and on another site its levels may differ.", "The study in r²SCAN has these doubts. The closed shell at a charge of +1 came out unstable beside a stable open one, from whose structure it wasn't started. So a lower form or spin of it may have been missed, and its energy and levels aren't settled. That charge may be the lowest in mid-gap, so the energy there isn't settled. The hybrid ran only on its structures, so a level beside a charge of +1 isn't settled here either.", "As the Fermi level rises through the gap, the defect's charge seems to go from +3 to +2, then 0, then −1. (+3/+2) lies 1.04 eV above the valence-band top and 2.19 eV below the conduction-band bottom. (+2/0) isn't settled, and came out 1.68 eV above the valence-band top and 1.55 eV below the conduction-band bottom. It takes more than one electron at once (negative U), and there the charge +1 lies 0.68 eV higher. (0/−1) lies 2.98 eV above the valence-band top and 0.26 eV below the conduction-band bottom.", "Counting from the valence-band top, the study from r²SCAN's energies, in the same gap, has (+3/+2) at 1.07 eV; (+2/0) at 1.65 eV; (0/−1) at 3.09 eV. Not all of that study's levels are settled.", "At a charge of −1, it has 2 Sb at 1.93 Å, where O had 2 Sb at 1.91 Å. At a charge of 0, with one unpaired electron and 85% of the atoms' spin on one N, it has 2 Sb at 2.02 Å, where O had 2 Sb at 1.91 Å. At a charge of +2, with one unpaired electron and 92% of the atoms' spin on one N and one O, it has 1 O at 1.34 Å, where O had 2 Sb at 1.91 Å (of which 2 Sb are now 2.17 to 2.22 Å away), and lies 0.8 Å off the site, and one O atom has moved 0.9 Å towards the defect's site. At a charge of +3, it has 1 O at 1.23 Å, where O had 2 Sb at 1.91 Å (of which 2 Sb are now 2.23 to 2.28 Å away), and lies 0.8 Å off the site, and one O atom has moved 1.1 Å towards the defect's site.", "At a charge of +3, HSE06 leaves a force of 2.6 eV/Å, net of any in the perfect cell, on an atom, so that state might gain up to some tenths of an eV by relaxing.", "No charge more positive than +3 was calculated, though it may reach one, so a level may be missing. Only the nearest neighbours are listed, so longer bonds may be left out.", "HSE06 often makes so wide a gap too narrow, by a few tenths of an eV or, in the widest, by over 2 eV, so levels may lie further from one edge or both than is given, and one just inside the true gap may be missed.", "The remaining notes are on the crystal's structure and ground state.", "The crystal lies 24 meV per atom above another structure of this formula, one from our own calculations in space group P2_1/c, whose strongest bonds, judged by their lengths, form layers."], "on_the_method": {"known_error": "Only two deep acceptors' levels were checked, which were 0.06 and 0.13 eV deeper than measured."}}, "run_times": {"this_property": ["Our DFT code, r²SCAN single point (8 atoms, 100 k-points): 8 s on 4 vCPUs (Intel Xeon 6975P-C).", "Our DFT code, HSE06 single point with band energies (8 atoms, 100 k-points, bands at 2 k-points): 24 s on 16 vCPUs (Intel Xeon).", "Our DFT code, r²SCAN single point with band energies (8 atoms, 196 k-points, bands at 4 k-points): 11 s on 4 vCPUs (Intel Xeon).", "Our DFT code, r²SCAN DFPT Γ-point phonons, permittivity and Born charges with their ground state (8 atoms, 144 k-points, further k-points of its own for the field's response): 36 s on 16 vCPUs (Intel Xeon).", "pydefect, finite-size charge corrections, 28 runs: 2 to 3 s each on 4 vCPUs, summing to 67 s.", "Its runs, timed or not, include those on the perfect crystal, and the semilocal search for the defect's structures."]}}